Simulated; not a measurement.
{"formula": "BaCaAsH", "space_group": "P6_3mc", "property": "refractive index and optical absorption", "method": {"name": "r²SCAN+rVV10 by independent particles, moved to HSE06's gap, without excitons, local fields, phonons or spin–orbit coupling", "program": "dft", "known_error": "In our tests on 54 crystals with direct gaps over 1.2 eV, it missed the refractive index measured below the gap by 3% on average, while Abbe numbers were about a quarter too high, and absorption near the edge was often only half the measured."}, "notes": ["The onsets share the error of HSE06's gap. In our tests on 150 semiconductors to which it gave 1 to 4 eV, HSE06 missed the measured gap by 0.3 eV on average, and was up to about 1 eV too narrow in ionic ones.", "The remaining notes are on the crystal's structure and ground state.", "The gap in r²SCAN+rVV10 is typically 20 to 30% too narrow, by our tests."], "caution": "Some of these results are doubtful; see the notes after them.", "structure": {"cell": {"a": 4.846, "c": 10.98}, "sites": [["Ba", "2b", "1/3", "2/3", 0], ["Ca", "2a", 0, 0, 0.2447], ["As", "2b", "1/3", "2/3", 0.6844], ["H", "2a", 0, 0, 0.4522]], "relaxed_in": "r²SCAN+rVV10", "starting_structure": "a calculated one from the Alexandria database"}, "values": {"refractive_index_at_long_wavelengths": 2.4, "electronic_permittivity": 5.74, "refractive_index_at_589_nm": 2.69, "refractive_index_at_589_nm_by_polarisation": {"across c": 2.67, "along c": 2.75}, "birefringence_at_long_wavelengths": 0.068, "birefringence_at_589_nm": 0.079, "abbe_number": null, "onset_of_direct_absorption_at_1_per_μm_eV": 2.46, "onset_above_band_gap_eV": 0.07, "onset_of_direct_absorption_at_10_per_μm_eV": 2.79, "direct_absorption_at_589_nm_per_μm": 0, "efficiency_of_an_ideal_solar_cell_0.5_μm_thick_by_direct_absorption_percent": 12.8}, "ground_state": {"method": "r²SCAN+rVV10", "program": "dft", "energy_above_hull_meV_per_atom": 40, "magnetic_order": "none"}, "notes_on_the_results": {"notes": ["Every transition is moved up by 0.45 eV, which makes the least direct gap 2.44 eV, as in HSE06. The band gap in HSE06 is 2.39 eV, and without phonons nothing is absorbed between the two.", "The transition across r²SCAN+rVV10's least direct gap, at M, is weak: its Kane energy 2|p|²/m is 0.36 eV, as a mean over polarisations (0.54 across c and 0.00 along c). The first transition at that point whose mean Kane energy is 1 eV or more lies 1.31 eV higher.", "Some polarisation reaches 1 per μm at 2.45 eV, and at 2.69 eV all of them do, a spread of 0.25 eV. By axis, it is first reached at 2.45 eV across c and 2.69 eV along c.", "Up to 9 eV, the mean ε₂, smoothed by 0.1 eV, has peaks of 10 at 4.0 eV, 8.5 at 4.7 eV and 5.2 at 6.6 eV.", "The mean index rises by 0.4269 from 656 to 486 nm, for an Abbe number of 4.0, which doesn't count, since the crystal absorbs at or near those wavelengths.", "Sunlight (AM1.5G) offers 7.6 mA/cm² above the band gap of 2.39 eV, of which a film 500 nm thick on a mirror, with no reflection at its front, absorbs 6.6. With only the radiative loss of a perfect absorber with that gap, a film's efficiency would be 12.8%.", "Spin–orbit coupling, which is left out, narrows the band gap by 0.05 eV, and may move the onsets by as much."]}, "run_times": {"this_property": ["HSE06 single point with band energies (8 atoms, 75 k-points, bands at 7 k-points): 29 s on 16 vCPUs (Intel Xeon).", "r²SCAN+rVV10 single point with independent-particle optics (8 atoms, 108 k-points, 97 bands, k·p interpolation between the k-points): 45 s on 4 vCPUs (Intel Xeon).", "r²SCAN+rVV10 single point with independent-particle optics (8 atoms, 108 k-points, 1 k-point for the optics, 36 empty bands): 25 s on 4 vCPUs (Intel Xeon).", "Together these used 12 vCPU-minutes."]}}